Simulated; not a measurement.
{"formula": "Sc8C3As2", "space_group": "C2/m", "property": "Bader charges", "method": {"name": "r²SCAN, with Bader's analysis of the density", "program": "our DFT code", "known_error": "In our tests on over 100 crystals, our DFT code's and VASP's mean charges of an element differed by 0.01 e in the median, and by about 0.3 e at most, in perchlorates, where our DFT code's match a calculation with all the electrons."}, "notes": ["Sites are numbered by element in the order of the structure's list, and are given only where an element's atoms differ by 0.05 e or more.", "A Bader charge is not an oxidation state: in a salt it's usually smaller, and in an alloy it also counts how the atoms share the space.", "Our own script averages the atoms' charges, and gives any maximum of the density on a bond between two like atoms of a non-metal or metalloid to those atoms.", "Electrons between the atoms, as in an electride, count as an atom's unless the density has a maximum there."], "caution": "The crystal's structure or ground state is in some doubt; see the notes after the results.", "structure": {"cell": {"a": 13.152, "b": 6.803, "c": 5.887, "beta": 107.75}, "sites": [["Sc", "4i", 0.0931, 0, 0.3998], ["Sc", "4i", 0.4073, 0, 0.5998], ["Sc", "8j", 0.1004, 0.2367, 0.8937], ["C", "2a", 0, 0, 0], ["C", "4h", 0, 0.2547, 0.5], ["As", "4i", 0.2562, 0, 0.82]], "relaxed_in": "r²SCAN", "starting_structure": "a calculated one from the Alexandria database"}, "values": {"mean_charges_e": {"Sc": 1.46, "C": -2.47, "As": -2.13}, "charges_of_unlike_sites_e": {"Sc1": 1.59, "Sc2": 1.23, "Sc3": 1.51}, "mean_basin_volumes_Å3": {"Sc": 13.5, "C": 20.9, "As": 40.1}}, "ground_state": {"method": "r²SCAN", "program": "our DFT code", "energy_above_hull_meV_per_atom": 109, "magnetic_order": "ferromagnetic", "kind_of_order_is_decided_in_this_method": false}, "notes_on_the_results": {"notes": ["The remaining notes are on the crystal's structure and ground state.", "The magnetic order is undecided, since a rougher run with opposed spins, which are slight within the atomic spheres, ended near or below parallel spins and wasn't followed up. DFT often gives a metal weak moments that the real one lacks, so this one's may not be real."]}, "run_times": {"this_property": ["Our DFT code, r²SCAN single point with Bader charges (13 atoms, 384 k-points, spin-polarised): 1.7 min on 16 vCPUs (Intel Xeon)."]}}